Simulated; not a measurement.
{"series": "Ions by the loss of F from MF(NMe2)2, in the gas", "what_changes": "the central atom, M", "about": "These values are gathered from the members' own records, and the series may have further members that aren't given here. A pair of members is compared in the methods that have both. The methods disagree on it if two put it in opposite orders, each by more than any stated margin, and it's otherwise too close to tell if one is within that margin. Signs are counted likewise. A percentage is null where the mean size is within the margin. Agreement between methods doesn't show that they're right.", "quantities": [{"quantity": "the threshold at 0 K of dissociative attachment, with the electron on what is lost, in eV", "methods_and_checks": ["A threshold is the least energy that an electron has to bring for the parts at rest, with no barrier or resonance calculated, and a negative one means that the step gives out energy. Single points in PySCF, in a triple-zeta basis with diffuse functions (quadruple zeta for CCSD(T)), on ωB97X-D3(BJ) structures, with a shared spin–orbit shift and, unless the value is vertical, zero-point energy. A member may never have been made. Each ion has the lowest form that any start reached. Other isomers weren't searched for, and may lie lower. Thresholds of attachment aren't checked against measurements."], "members": [{"member": "e⁻ + ZrF(NMe2)2 → Zr(NMe2)2 + F⁻", "note": "The methods disagree on the spin of Zr(NMe2)2: the triplet is lower in r²SCAN-D4, by up to 0.03 eV. The relaxed Zr(NMe2)2 is taken as the singlet in every method. In ωB97M-V, Zr(NMe2)2 is a mixture of spins (⟨S²⟩ is 0.52, against 0.00 for a pure singlet), and no energy is corrected for that.", "ωB97M-V": 3.58, "PBE0-D3(BJ)": 3.61, "r²SCAN-D4": 3.66, "B2GP-PLYP-D3(BJ)": 3.63}, {"member": "e⁻ + HfF(NMe2)2 → Hf(NMe2)2 + F⁻", "ωB97M-V": 3.31, "PBE0-D3(BJ)": 3.52, "r²SCAN-D4": 3.84, "B2GP-PLYP-D3(BJ)": 3.36}, {"member": "e⁻ + SiF(NMe2)2 → Si(NMe2)2 + F⁻", "ωB97M-V": 1.2, "PBE0-D3(BJ)": 1.45, "r²SCAN-D4": 1.6, "B2GP-PLYP-D3(BJ)": 1.31, "CCSD(T)": 1.29}], "agreement": {"margin": 0.05, "all methods": {"on_each_member's_sign": {"agree": 3, "disagree": 0}, "on_each_pair's_order": {"agree": 2, "disagree": 1}}, "PBE0-D3(BJ) against ωB97M-V": {"on_each_member's_sign": {"agree": 3, "disagree": 0}, "on_each_pair's_order": {"agree": 3, "disagree": 0}, "mean_difference": 0.163, "mean_absolute_difference_as_percent_of_the_mean_size": 6.1, "mean_absolute_difference_in_changes_between_members_as_percent_of_their_mean_size": 9.2}, "r²SCAN-D4 against ωB97M-V": {"on_each_member's_sign": {"agree": 3, "disagree": 0}, "on_each_pair's_order": {"agree": 2, "disagree": 1}, "mean_difference": 0.337, "mean_absolute_difference_as_percent_of_the_mean_size": 12.5, "mean_absolute_difference_in_changes_between_members_as_percent_of_their_mean_size": 18.9}, "B2GP-PLYP-D3(BJ) against ωB97M-V": {"on_each_member's_sign": {"agree": 3, "disagree": 0}, "on_each_pair's_order": {"agree": 3, "disagree": 0}, "mean_difference": 0.07, "mean_absolute_difference_as_percent_of_the_mean_size": 2.6, "mean_absolute_difference_in_changes_between_members_as_percent_of_their_mean_size": 2.5}}}, {"quantity": "the threshold at 0 K of dissociative ionisation, in eV", "methods_and_checks": ["A threshold is the least energy that an electron has to bring for the parts at rest, with no barrier or resonance calculated, and a negative one means that the step gives out energy. Single points in PySCF, in a triple-zeta basis with diffuse functions (quadruple zeta for CCSD(T)), on ωB97X-D3(BJ) structures, with a shared spin–orbit shift and, unless the value is vertical, zero-point energy. A member may never have been made. Each ion has the lowest form that any start reached. Other isomers weren't searched for, and may lie lower. The check that follows covers only the members that are marked as within it. On 16 measured thresholds of dissociative ionisation (of halomethanes, three hydrides and three carbonyls), ωB97M-V is off by a mean of 0.25 eV (2.1%), which passes the limit of 3% that was set beforehand, as do its trends."], "members": [{"member": "e⁻ + ZrF(NMe2)2 → Zr(NMe2)2⁺ + F + 2 e⁻", "ωB97M-V": 12.4, "PBE0-D3(BJ)": 12.24, "r²SCAN-D4": 12.38, "B2GP-PLYP-D3(BJ)": 12.31}, {"member": "e⁻ + HfF(NMe2)2 → Hf(NMe2)2⁺ + F + 2 e⁻", "ωB97M-V": 12.52, "PBE0-D3(BJ)": 12.36, "r²SCAN-D4": 12.57, "B2GP-PLYP-D3(BJ)": 12.44}, {"member": "e⁻ + SiF(NMe2)2 → Si(NMe2)2⁺ + F + 2 e⁻", "ωB97M-V": 12.09, "PBE0-D3(BJ)": 12.01, "r²SCAN-D4": 12.12, "B2GP-PLYP-D3(BJ)": 12.04, "CCSD(T)": 12.17}], "agreement": {"margin": 0.05, "all methods": {"on_each_member's_sign": {"agree": 3, "disagree": 0}, "on_each_pair's_order": {"agree": 3, "disagree": 0}}, "PBE0-D3(BJ) against ωB97M-V": {"on_each_member's_sign": {"agree": 3, "disagree": 0}, "on_each_pair's_order": {"agree": 3, "disagree": 0}, "mean_difference": -0.133, "mean_absolute_difference_as_percent_of_the_mean_size": 1.1, "mean_absolute_difference_in_changes_between_members_as_percent_of_their_mean_size": 18.6}, "r²SCAN-D4 against ωB97M-V": {"on_each_member's_sign": {"agree": 3, "disagree": 0}, "on_each_pair's_order": {"agree": 3, "disagree": 0}, "mean_difference": 0.02, "mean_absolute_difference_as_percent_of_the_mean_size": 0.3, "mean_absolute_difference_in_changes_between_members_as_percent_of_their_mean_size": 16.3}, "B2GP-PLYP-D3(BJ) against ωB97M-V": {"on_each_member's_sign": {"agree": 3, "disagree": 0}, "on_each_pair's_order": {"agree": 3, "disagree": 0}, "mean_difference": -0.0733, "mean_absolute_difference_as_percent_of_the_mean_size": 0.6, "mean_absolute_difference_in_changes_between_members_as_percent_of_their_mean_size": 9.3}}}, {"quantity": "the threshold at 0 K of dissociative attachment, with the electron on what remains, in eV", "methods_and_checks": ["A threshold is the least energy that an electron has to bring for the parts at rest, with no barrier or resonance calculated, and a negative one means that the step gives out energy. Single points in PySCF, in a triple-zeta basis with diffuse functions (quadruple zeta for CCSD(T)), on ωB97X-D3(BJ) structures, with a shared spin–orbit shift and, unless the value is vertical, zero-point energy. A member may never have been made. Each ion has the lowest form that any start reached. Other isomers weren't searched for, and may lie lower. Thresholds of attachment aren't checked against measurements."], "members": [{"member": "e⁻ + ZrF(NMe2)2 → Zr(NMe2)2⁻ + F", "note": "In the reference determinant of B2GP-PLYP-D3(BJ), Zr(NMe2)2⁻ is a mixture of spins (⟨S²⟩ is 0.98, against 0.75 for a pure doublet), which makes B2GP-PLYP-D3(BJ) less sure.", "ωB97M-V": 6.56, "PBE0-D3(BJ)": 6.51, "r²SCAN-D4": 6.64, "B2GP-PLYP-D3(BJ)": 6.66}, {"member": "e⁻ + HfF(NMe2)2 → Hf(NMe2)2⁻ + F", "ωB97M-V": 6.74, "PBE0-D3(BJ)": 6.66, "r²SCAN-D4": 6.88, "B2GP-PLYP-D3(BJ)": 6.77}], "agreement": {"margin": 0.05, "all methods": {"on_each_member's_sign": {"agree": 2, "disagree": 0}, "on_each_pair's_order": {"agree": 1, "disagree": 0}}, "PBE0-D3(BJ) against ωB97M-V": {"on_each_member's_sign": {"agree": 2, "disagree": 0}, "on_each_pair's_order": {"agree": 1, "disagree": 0}, "mean_difference": -0.065, "mean_absolute_difference_as_percent_of_the_mean_size": 1.0, "mean_absolute_difference_in_changes_between_members_as_percent_of_their_mean_size": 16.7}, "r²SCAN-D4 against ωB97M-V": {"on_each_member's_sign": {"agree": 2, "disagree": 0}, "on_each_pair's_order": {"agree": 1, "disagree": 0}, "mean_difference": 0.11, "mean_absolute_difference_as_percent_of_the_mean_size": 1.7, "mean_absolute_difference_in_changes_between_members_as_percent_of_their_mean_size": 33.3}, "B2GP-PLYP-D3(BJ) against ωB97M-V": {"on_each_member's_sign": {"agree": 2, "disagree": 0}, "on_each_pair's_order": {"agree": 1, "disagree": 0}, "mean_difference": 0.065, "mean_absolute_difference_as_percent_of_the_mean_size": 1.0, "mean_absolute_difference_in_changes_between_members_as_percent_of_their_mean_size": 38.9}}}]}